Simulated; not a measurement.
{"series": "Core levels after adsorption of C4F6 on metals with adsorbed O", "what_changes": "the metal, with its usual cover of O", "about": "These values are gathered from the members' own records, and the series may have further members that aren't given here. A pair of members is compared in the methods that have both. The methods disagree on it if two put it in opposite orders, each by more than any stated margin, and it's otherwise too close to tell if one is within that margin. Signs are counted likewise. A percentage is null where the mean size is within the margin. Agreement between methods doesn't show that they're right.", "quantities": [{"quantity": "F 1s binding energy from the Fermi level, in eV", "methods_and_checks": ["Plane-wave PAW DFT in VASP 6.6.1, as the difference of total energies with and without a core hole, corrected on a surface for the hole's periodic images. Each functional takes the same structure, which r²SCAN+rVV10 in our DFT code relaxed, mostly from a learned potential's proposal. Each element's binding energies are tied to one measured line, so the functionals' agreement on their size shows little, and it's their changes between members that test them. The runs have a frozen core, and on our test molecules r²SCAN's 2p shifts of Al, Si, P and S were on average 6 to 7% larger than all-electron PySCF's, by up to 0.6 eV, and some metals' were off by as large a share or more. A small shift whose initial- and final-state parts nearly cancel can be off by a larger one. A member with unlike atoms of an element gives the sort that its note names. Unless the quantity names an element, that atom can be of another element from one member to the next, as the one that binds comes first. Outside metals each face has its own zero, its vacuum level, so a change of binding energy between faces includes that of their potentials, and spectra wouldn't show it as it stands. Members can differ in their site and coverage, and their own records have the known errors."], "members": [{"member": "Mo(110), with half a layer of O in threefold hollows (2×1)", "note": "1s of F in C4F6, bonded to C, and to Mo of the surface; its sort is unchecked against measurements", "r²SCAN": 685.91, "RPBE": 685.85, "PBEsol": 685.94}, {"member": "Ru(0001), with a quarter layer of O in hcp hollows (2×2)", "note": "1s of F in C4F6, bonded to C; its sort is unchecked against measurements", "r²SCAN": 685.34, "RPBE": 685.32, "PBEsol": 685.38}, {"member": "Ir(111), with a quarter layer of O in fcc hollows (2×2)", "note": "1s of F in C4F6, bonded to C, and to Ir of the surface; its sort is unchecked against measurements", "r²SCAN": 684.91, "RPBE": 684.85, "PBEsol": 684.93}], "agreement": {"margin": 0.1, "all methods": {"on_each_member's_sign": {"agree": 3, "disagree": 0}, "on_each_pair's_order": {"agree": 3, "disagree": 0}}, "RPBE against r²SCAN": {"on_each_member's_sign": {"agree": 3, "disagree": 0}, "on_each_pair's_order": {"agree": 3, "disagree": 0}, "mean_difference": -0.0467, "mean_absolute_difference_as_percent_of_the_mean_size": 0.0, "mean_absolute_difference_in_changes_between_members_as_percent_of_their_mean_size": 4.0}, "PBEsol against r²SCAN": {"on_each_member's_sign": {"agree": 3, "disagree": 0}, "on_each_pair's_order": {"agree": 3, "disagree": 0}, "mean_difference": 0.03, "mean_absolute_difference_as_percent_of_the_mean_size": 0.0, "mean_absolute_difference_in_changes_between_members_as_percent_of_their_mean_size": 2.0}}}, {"quantity": "shift from free C4F6's F bonded to C, in eV", "methods_and_checks": ["Plane-wave PAW DFT in VASP 6.6.1, as the difference of total energies with and without a core hole, corrected on a surface for the hole's periodic images. Each functional takes the same structure, which r²SCAN+rVV10 in our DFT code relaxed, mostly from a learned potential's proposal. Each element's binding energies are tied to one measured line, so the functionals' agreement on their size shows little, and it's their changes between members that test them. The runs have a frozen core, and on our test molecules r²SCAN's 2p shifts of Al, Si, P and S were on average 6 to 7% larger than all-electron PySCF's, by up to 0.6 eV, and some metals' were off by as large a share or more. A small shift whose initial- and final-state parts nearly cancel can be off by a larger one. A member with unlike atoms of an element gives the sort that its note names. Unless the quantity names an element, that atom can be of another element from one member to the next, as the one that binds comes first. Outside metals each face has its own zero, its vacuum level, so a change of binding energy between faces includes that of their potentials, and spectra wouldn't show it as it stands. Members can differ in their site and coverage, and their own records have the known errors."], "members": [{"member": "Mo(110), with half a layer of O in threefold hollows (2×1)", "note": "1s of F in C4F6, bonded to C, and to Mo of the surface; counted from free C4F6's F bonded to C (the mean of 3 such atoms, at 694.78 eV in r²SCAN); its sort is unchecked against measurements", "r²SCAN": -3.78, "RPBE": -3.82, "PBEsol": -3.67}, {"member": "Ru(0001), with a quarter layer of O in hcp hollows (2×2)", "note": "1s of F in C4F6, bonded to C; counted from free C4F6's F bonded to C (the mean of 6 such atoms, at 694.42 eV in r²SCAN, which lie from 693.71 to 694.79); its sort is unchecked against measurements", "r²SCAN": -3.87, "RPBE": -3.87, "PBEsol": -3.72}, {"member": "Ir(111), with a quarter layer of O in fcc hollows (2×2)", "note": "1s of F in C4F6, bonded to C, and to Ir of the surface; counted from free C4F6's F bonded to C (the one at 694.79 eV in r²SCAN, 1.31 Å from its heavy neighbour); its sort is unchecked against measurements", "r²SCAN": -4.17, "RPBE": -4.27, "PBEsol": -4.11}], "agreement": {"margin": 0.1, "all methods": {"on_each_member's_sign": {"agree": 3, "disagree": 0}, "on_each_pair's_order": {"agree": 2, "disagree": 0, "too_close_to_tell": 1}}, "RPBE against r²SCAN": {"on_each_member's_sign": {"agree": 3, "disagree": 0}, "on_each_pair's_order": {"agree": 2, "disagree": 0, "too_close_to_tell": 1}, "mean_difference": -0.0467, "mean_absolute_difference_as_percent_of_the_mean_size": 1.2, "mean_absolute_difference_in_changes_between_members_as_percent_of_their_mean_size": 25.6}, "PBEsol against r²SCAN": {"on_each_member's_sign": {"agree": 3, "disagree": 0}, "on_each_pair's_order": {"agree": 2, "disagree": 0, "too_close_to_tell": 1}, "mean_difference": 0.107, "mean_absolute_difference_as_percent_of_the_mean_size": 2.7, "mean_absolute_difference_in_changes_between_members_as_percent_of_their_mean_size": 23.1}}}, {"quantity": "C 1s binding energy from the Fermi level, in eV", "methods_and_checks": ["Plane-wave PAW DFT in VASP 6.6.1, as the difference of total energies with and without a core hole, corrected on a surface for the hole's periodic images. Each functional takes the same structure, which r²SCAN+rVV10 in our DFT code relaxed, mostly from a learned potential's proposal. Each element's binding energies are tied to one measured line, so the functionals' agreement on their size shows little, and it's their changes between members that test them. The runs have a frozen core, and on our test molecules r²SCAN's 2p shifts of Al, Si, P and S were on average 6 to 7% larger than all-electron PySCF's, by up to 0.6 eV, and some metals' were off by as large a share or more. A small shift whose initial- and final-state parts nearly cancel can be off by a larger one. A member with unlike atoms of an element gives the sort that its note names. Unless the quantity names an element, that atom can be of another element from one member to the next, as the one that binds comes first. Outside metals each face has its own zero, its vacuum level, so a change of binding energy between faces includes that of their potentials, and spectra wouldn't show it as it stands. Members can differ in their site and coverage, and their own records have the known errors."], "members": [{"member": "Mo(110), with half a layer of O in threefold hollows (2×1)", "note": "1s of C in C4F6, bonded to 2 F and C, and to Mo of the surface; its sort is unchecked against measurements", "r²SCAN": 287.66, "RPBE": 287.56, "PBEsol": 287.7}, {"member": "Ru(0001), with a quarter layer of O in hcp hollows (2×2)", "note": "1s of C in C4F6, bonded to 2 F and C, and to Ru of the surface; its sort is unchecked against measurements", "r²SCAN": 287.34, "RPBE": 287.29, "PBEsol": 287.43}, {"member": "Ir(111), with a quarter layer of O in fcc hollows (2×2)", "note": "1s of C in C4F6, bonded to 2 F and C, and to Ir of the surface; its sort is unchecked against measurements", "r²SCAN": 287.62, "RPBE": 287.57, "PBEsol": 287.7}], "agreement": {"margin": 0.1, "all methods": {"on_each_member's_sign": {"agree": 3, "disagree": 0}, "on_each_pair's_order": {"agree": 2, "disagree": 0, "too_close_to_tell": 1}}, "RPBE against r²SCAN": {"on_each_member's_sign": {"agree": 3, "disagree": 0}, "on_each_pair's_order": {"agree": 2, "disagree": 0, "too_close_to_tell": 1}, "mean_difference": -0.0667, "mean_absolute_difference_as_percent_of_the_mean_size": 0.0, "mean_absolute_difference_in_changes_between_members_as_percent_of_their_mean_size": 15.6}, "PBEsol against r²SCAN": {"on_each_member's_sign": {"agree": 3, "disagree": 0}, "on_each_pair's_order": {"agree": 2, "disagree": 0, "too_close_to_tell": 1}, "mean_difference": 0.07, "mean_absolute_difference_as_percent_of_the_mean_size": 0.0, "mean_absolute_difference_in_changes_between_members_as_percent_of_their_mean_size": 15.6}}}, {"quantity": "shift from free C4F6's C bonded to 2 F and C, in eV", "methods_and_checks": ["Plane-wave PAW DFT in VASP 6.6.1, as the difference of total energies with and without a core hole, corrected on a surface for the hole's periodic images. Each functional takes the same structure, which r²SCAN+rVV10 in our DFT code relaxed, mostly from a learned potential's proposal. Each element's binding energies are tied to one measured line, so the functionals' agreement on their size shows little, and it's their changes between members that test them. The runs have a frozen core, and on our test molecules r²SCAN's 2p shifts of Al, Si, P and S were on average 6 to 7% larger than all-electron PySCF's, by up to 0.6 eV, and some metals' were off by as large a share or more. A small shift whose initial- and final-state parts nearly cancel can be off by a larger one. A member with unlike atoms of an element gives the sort that its note names. Unless the quantity names an element, that atom can be of another element from one member to the next, as the one that binds comes first. Outside metals each face has its own zero, its vacuum level, so a change of binding energy between faces includes that of their potentials, and spectra wouldn't show it as it stands. Members can differ in their site and coverage, and their own records have the known errors."], "members": [{"member": "Mo(110), with half a layer of O in threefold hollows (2×1)", "note": "1s of C in C4F6, bonded to 2 F and C, and to Mo of the surface; counted from free C4F6's C bonded to 2 F and C; its sort is unchecked against measurements", "r²SCAN": -3.34, "RPBE": -3.25, "PBEsol": -3.11}, {"member": "Ru(0001), with a quarter layer of O in hcp hollows (2×2)", "note": "1s of C in C4F6, bonded to 2 F and C, and to Ru of the surface; counted from free C4F6's C bonded to 2 F and C; its sort is unchecked against measurements", "r²SCAN": -3.54, "RPBE": -3.4, "PBEsol": -3.23}, {"member": "Ir(111), with a quarter layer of O in fcc hollows (2×2)", "note": "1s of C in C4F6, bonded to 2 F and C, and to Ir of the surface; counted from free C4F6's C bonded to 2 F and C; its sort is unchecked against measurements", "r²SCAN": -2.76, "RPBE": -2.68, "PBEsol": -2.53}], "agreement": {"margin": 0.1, "all methods": {"on_each_member's_sign": {"agree": 3, "disagree": 0}, "on_each_pair's_order": {"agree": 3, "disagree": 0}}, "RPBE against r²SCAN": {"on_each_member's_sign": {"agree": 3, "disagree": 0}, "on_each_pair's_order": {"agree": 3, "disagree": 0}, "mean_difference": 0.103, "mean_absolute_difference_as_percent_of_the_mean_size": 3.2, "mean_absolute_difference_in_changes_between_members_as_percent_of_their_mean_size": 7.7}, "PBEsol against r²SCAN": {"on_each_member's_sign": {"agree": 3, "disagree": 0}, "on_each_pair's_order": {"agree": 3, "disagree": 0}, "mean_difference": 0.257, "mean_absolute_difference_as_percent_of_the_mean_size": 8.0, "mean_absolute_difference_in_changes_between_members_as_percent_of_their_mean_size": 10.3}}}, {"quantity": "shift from free C4F6's C bonded to 2 C and F, in eV", "methods_and_checks": ["Plane-wave PAW DFT in VASP 6.6.1, as the difference of total energies with and without a core hole, corrected on a surface for the hole's periodic images. Each functional takes the same structure, which r²SCAN+rVV10 in our DFT code relaxed, mostly from a learned potential's proposal. Each element's binding energies are tied to one measured line, so the functionals' agreement on their size shows little, and it's their changes between members that test them. The runs have a frozen core, and on our test molecules r²SCAN's 2p shifts of Al, Si, P and S were on average 6 to 7% larger than all-electron PySCF's, by up to 0.6 eV, and some metals' were off by as large a share or more. A small shift whose initial- and final-state parts nearly cancel can be off by a larger one. A member with unlike atoms of an element gives the sort that its note names. Unless the quantity names an element, that atom can be of another element from one member to the next, as the one that binds comes first. Outside metals each face has its own zero, its vacuum level, so a change of binding energy between faces includes that of their potentials, and spectra wouldn't show it as it stands. Members can differ in their site and coverage, and their own records have the known errors."], "members": [{"member": "Mo(110), with half a layer of O in threefold hollows (2×1)", "note": "1s of C in C4F6, bonded to F and 2 C; counted from free C4F6's C bonded to 2 C and F; its sort is unchecked against measurements", "r²SCAN": -2.83, "RPBE": -2.81, "PBEsol": -2.67}, {"member": "Ru(0001), with a quarter layer of O in hcp hollows (2×2)", "note": "1s of C in C4F6, bonded to F and 2 C, and to Ru of the surface; counted from free C4F6's C bonded to 2 C and F; its sort is unchecked against measurements", "r²SCAN": -2.92, "RPBE": -2.83, "PBEsol": -2.65}, {"member": "Ir(111), with a quarter layer of O in fcc hollows (2×2)", "note": "1s of C in C4F6, bonded to F and 2 C, and to Ir of the surface; counted from free C4F6's C bonded to 2 C and F; its sort is unchecked against measurements", "r²SCAN": -2.22, "RPBE": -2.19, "PBEsol": -2.04}], "agreement": {"margin": 0.1, "all methods": {"on_each_member's_sign": {"agree": 3, "disagree": 0}, "on_each_pair's_order": {"agree": 2, "disagree": 0, "too_close_to_tell": 1}}, "RPBE against r²SCAN": {"on_each_member's_sign": {"agree": 3, "disagree": 0}, "on_each_pair's_order": {"agree": 2, "disagree": 0, "too_close_to_tell": 1}, "mean_difference": 0.0467, "mean_absolute_difference_as_percent_of_the_mean_size": 1.8, "mean_absolute_difference_in_changes_between_members_as_percent_of_their_mean_size": 10.0}, "PBEsol against r²SCAN": {"on_each_member's_sign": {"agree": 3, "disagree": 0}, "on_each_pair's_order": {"agree": 2, "disagree": 0, "too_close_to_tell": 1}, "mean_difference": 0.203, "mean_absolute_difference_as_percent_of_the_mean_size": 7.7, "mean_absolute_difference_in_changes_between_members_as_percent_of_their_mean_size": 15.7}}}, {"quantity": "shift from the substrate's own line, of a surface atom that the species has changed, in eV", "methods_and_checks": ["Plane-wave PAW DFT in VASP 6.6.1, as the difference of total energies with and without a core hole, corrected on a surface for the hole's periodic images. Each functional takes the same structure, which r²SCAN+rVV10 in our DFT code relaxed, mostly from a learned potential's proposal. Each element's binding energies are tied to one measured line, so the functionals' agreement on their size shows little, and it's their changes between members that test them. The runs have a frozen core, and on our test molecules r²SCAN's 2p shifts of Al, Si, P and S were on average 6 to 7% larger than all-electron PySCF's, by up to 0.6 eV, and some metals' were off by as large a share or more. A small shift whose initial- and final-state parts nearly cancel can be off by a larger one. A member with unlike atoms of an element gives the sort that its note names. Unless the quantity names an element, that atom can be of another element from one member to the next, as the one that binds comes first. Outside metals each face has its own zero, its vacuum level, so a change of binding energy between faces includes that of their potentials, and spectra wouldn't show it as it stands. Members can differ in their site and coverage, and their own records have the known errors."], "members": [{"member": "Mo(110), with half a layer of O in threefold hollows (2×1)", "note": "3d5/2 of surface Mo bonded to O and 10 Mo, and to C of the species; its sort is unchecked against measurements", "r²SCAN": 0.07, "RPBE": 0.03, "PBEsol": 0.02}, {"member": "Ru(0001), with a quarter layer of O in hcp hollows (2×2)", "note": "3d5/2 of surface Ru bonded to 9 Ru, and to C of the species; its sort is unchecked against measurements", "r²SCAN": -0.4, "RPBE": -0.38, "PBEsol": -0.38}, {"member": "Ir(111), with a quarter layer of O in fcc hollows (2×2)", "note": "4f7/2 of surface Ir bonded to 9 Ir, and to C of the species; its sort is unchecked against measurements", "r²SCAN": -0.37, "RPBE": -0.37, "PBEsol": -0.37}], "agreement": {"margin": 0.1, "all methods": {"on_each_member's_sign": {"agree": 2, "disagree": 0, "too_close_to_tell": 1}, "on_each_pair's_order": {"agree": 2, "disagree": 0, "too_close_to_tell": 1}}, "RPBE against r²SCAN": {"on_each_member's_sign": {"agree": 2, "disagree": 0, "too_close_to_tell": 1}, "on_each_pair's_order": {"agree": 2, "disagree": 0, "too_close_to_tell": 1}, "mean_difference": -0.00667, "mean_absolute_difference_as_percent_of_the_mean_size": 7.1, "mean_absolute_difference_in_changes_between_members_as_percent_of_their_mean_size": 12.8}, "PBEsol against r²SCAN": {"on_each_member's_sign": {"agree": 2, "disagree": 0, "too_close_to_tell": 1}, "on_each_pair's_order": {"agree": 2, "disagree": 0, "too_close_to_tell": 1}, "mean_difference": -0.01, "mean_absolute_difference_as_percent_of_the_mean_size": 8.3, "mean_absolute_difference_in_changes_between_members_as_percent_of_their_mean_size": 14.9}}}]}